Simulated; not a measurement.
{"formula": "Cu2ZnGeSe4", "space_group": "I-42m", "property": "point defect", "of": {"defect": "interstitial H"}, "method": {"name": "r²SCAN supercell at one k-point, searched from several starting structures in PBEsol, corrected for its size, and set against HSE06's band edges, with the energies of the states that are stable or nearly so from a larger supercell of 128 atoms", "program": "VASP 6.6.1, with our DFT code for the band edges and the permittivity, and pydefect 0.10.1 for the correction", "known_error": "Hydrogen's levels were 0.07 eV from measured ones on average in eight semiconductors; formation energies were 0.5 eV off for Schottky and Frenkel pairs, nearly all in halides, and a like calculation of neutral oxygen vacancies was 0.8 eV off; those tests had no larger supercell and no host whose gap r²SCAN closes."}, "notes": ["Charges from +1 to −1 were calculated, in a supercell of 48 atoms whose images lie 10.4 Å apart. There, at one mean-value k-point, away from Γ, VASP relaxed 17 defect structures with PBEsol, and then, with r²SCAN, the best at each charge that the defect held. A relaxation stops, often at its first step in the second functional, once it is predicted to gain under 4 meV more in the first or 8 meV in the second, and that gain is counted. One that runs out of steps may have up to 50 meV left. The size correction (after Kumagai and Oba) uses a static permittivity of 12.8 to 13.3 by axis, from our DFT code's perturbation theory with r²SCAN. That functional gives this crystal a direct gap of only 0.09 eV, so the permittivity is a rough one, from a coarse k-mesh that avoids the points of high symmetry.", "H₂ is taken as no richer than at 1000 K and 1 bar, and all else is at 0 K.", "The remaining notes are on the crystal's structure and ground state.", "Another structure of this formula, one from our own calculations in space group I-4, lies 5 meV per atom below the crystal.", "r²SCAN puts Cu's and Ag's filled d levels too high, so such a compound's gap is typically 0.6 to 1.1 eV too narrow, and can close."], "caution": "Some of these results are doubtful; see the notes after them.", "values": {"host_band_gap_eV": 0.8, "stable_charges": [1, 0], "transition_levels": [{"charges": "+1/0", "above_valence_band_eV": 0.8, "below_conduction_band_eV": 0.01, "kind": "shallow donor"}], "formation_energy_with_fermi_level_at_valence_band_top_eV": {"+1": 1.27, "0": 2.07, "-1": 2.91}, "formation_energy_with_fermi_level_in_mid_gap_eV": 1.67, "growth_for_these_energies": {"favours_the_defect": "most", "chemical_potentials_from_elements_at_0_K_eV": {"H": -0.71}, "in_equilibrium_with": ["H₂ gas at 1000 K and 1 bar"]}}, "structure": {"cell": {"a": 5.58, "c": 11.187}, "sites": [["Cu", "4d", 0, 0.5, 0.25], ["Zn", "2a", 0, 0, 0], ["Ge", "2b", 0, 0, 0.5], ["Se", "8i", 0.2451, 0.2451, 0.3709]], "relaxed_in": "r²SCAN", "starting_structure": "a calculated one from the Materials Project"}, "ground_state": {"method": "r²SCAN", "program": "our DFT code", "energy_above_hull_meV_per_atom": 8, "magnetic_order": "none"}, "notes_on_the_results": {"notes": ["Aligned by the mean electrostatic potential, HSE06's valence-band top lies 0.54 eV below r²SCAN's, and its conduction-band bottom 0.16 eV above r²SCAN's, whose gap is 0.10 eV with the supercell's settings. Unless it is said below, a deep level stays put while those edges move, so its depth changes by that edge's shift.", "With r²SCAN, VASP also relaxed the states that are stable or nearly so in a larger supercell, of 128 atoms whose images lie 15.8 Å apart, and corrected them likewise. That changed their energies by +0.03 eV at +1, −0.03 eV at 0 and +0.09 eV at −1. The results include those changes, while the structures and any other state's energy are the first cell's. Counting from the valence-band top, the first cell alone gave (+1/−1) at 0.79 eV.", "The level (+1/0) is shallow: no deeper state of its electron was found by a search that began in PBEsol, and a hydrogen-like model with a calculated band mass of 0.088 free-electron masses binds it by under 0.01 eV. No negative state was found to be stable in the gap (though the crossing (+1/−1) lies only 0.02 eV inside the conduction band).", "At a charge of +1, it has 1 Se at 1.55 Å and 1 Cu at 1.80 Å.", "At a charge of −1 it or the atoms near it can rearrange, but the best such structure that was found misses being stable by 0.04 eV where it comes nearest: it has 1 Se at 1.54 Å.", "Only its likeliest places were calculated, so a lower one may have been missed. With so narrow a gap in r²SCAN the bands are far from parabolic, so the band mass is rough, and so is a shallow level's depth. Only the nearest neighbours are listed, so longer bonds may be left out."]}, "run_times": {"this_property": ["Our DFT code, r²SCAN single point (8 atoms, 75 k-points): 7 s on 4 vCPUs (AMD EPYC).", "Our DFT code, HSE06 single point with band energies, 2 runs (8 atoms, 5×5×5 k-mesh): 74 s (bands at 2 k-points) and 80 s (bands at 3 k-points) on 16 vCPUs (AMD EPYC).", "Our DFT code, HSE06 single point (8 atoms, 5×5×5 k-mesh): 39 s on 16 vCPUs (AMD EPYC).", "Our DFT code, r²SCAN single point with band energies (8 atoms, 147 k-points, bands at 4 k-points): 9 s on 4 vCPUs (AMD EPYC).", "Our DFT code, r²SCAN DFPT permittivity and Born charges with their ground state (8 atoms, 75 k-points): 11 min on 4 vCPUs (AMD EPYC).", "Our DFT code, r²SCAN DFPT Γ-point phonons with their ground state (8 atoms, 75 k-points): 12 min on 16 vCPUs (AMD EPYC).", "pydefect, finite-size charge corrections, 18 runs: 2 to 3 s each on 4 vCPUs (AMD EPYC), summing to 41 s.", "Its runs, timed or not, include those on the perfect crystal, and any on an element, but not those behind its hull of competing phases."]}}